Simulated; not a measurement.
{"formula": "AgSCN", "space_group": "Pnnm", "property": "spin–orbit splittings at the band edges", "method": {"name": "r²SCAN with spin–orbit coupling", "program": "dft", "known_error": "In our tests on 11 semiconductors with no atom heavier than tellurium, r²SCAN's split-off energies were typically 5% under the measured ones (in Carrier and Wei, arXiv:cond-mat/0403409), while its gaps are usually too narrow, and its spin splittings have had only one test against measurement (Sakano et al., arXiv:1205.3005)."}, "notes": ["The bands, and so the gap, were made self-consistent with spin–orbit coupling, with no atom moved.", "The crystal has an inversion, which with time reversal keeps every level twofold, so no band's spins are split.", "The remaining notes are on the crystal's structure and ground state.", "r²SCAN puts Cu's and Ag's filled d levels too high, so such a compound's gap is typically 0.6 to 1.1 eV too narrow, and can close."], "structure": {"cell": {"a": 6.948, "b": 11.255, "c": 4.139}, "sites": [["Ag", "4g", 0.168, 0.1443, 0], ["C", "4g", 0.3463, 0.872, 0], ["N", "4g", 0.2495, 0.9567, 0], ["S", "4g", 0.4778, 0.7499, 0]], "relaxed_in": "r²SCAN", "starting_structure": "a calculated one from the Materials Project"}, "values": {"r²SCAN_gap_without_the_coupling_eV": 2.74, "r²SCAN_gap_with_the_coupling_eV": 2.71, "valence_top_at": "Γ", "conduction_bottom_at": "Γ", "valence_spin_splitting_meV": 0, "valence_spin_splitting_coefficient_α_eV_Å": 0, "conduction_spin_splitting_meV": 0, "conduction_spin_splitting_coefficient_α_eV_Å": 0}, "measured": ["Measured on AgCSN (C2/c): band gap 3.4 eV (powder, nanostructure, diffuse reflectance)."], "ground_state": {"method": "r²SCAN", "program": "dft", "energy_above_hull_meV_per_atom": 276, "magnetic_order": "none"}, "notes_on_the_results": {"notes": ["Without the coupling, neither edge is a threefold level that lies clear of the other bands, so no split-off energy is given.", "The remaining notes are on the crystal's structure and ground state.", "Another structure of this formula, a measured one (COD 8100412) in space group C2/c, lies 7 meV per atom below the crystal."]}, "run_times": {"this_property": ["r²SCAN+SOC single point with band energies (16 atoms, 30 k-points, with a search for the band edges): 2.3 min on 16 vCPUs (AMD EPYC)."]}}